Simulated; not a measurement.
{"formula": "Ti2In5", "space_group": "P4/mbm", "property": "phonon-limited electrical resistivity", "method": {"name": "An attempt at harmonic phonons and their coupling to the electrons by linear response in r²SCAN, without spin–orbit coupling, and then at the Boltzmann equation, whose result our own script scales to the converged plasma energy", "program": "dft", "known_error": "In our tests it gave 0.35 to 1.6 times the measured resistivities of 37 compounds, and typically 0.85 times."}, "notes": ["The remaining notes are on the crystal's structure and ground state.", "r²SCAN can give a metal moments that are too large, or that the real one lacks, and can choose the wrong order."], "caution": "Some of these results are doubtful; see the notes after them.", "structure": {"cell": {"a": 10.025, "c": 3.004}, "sites": [["Ti", "4g", 0.1796, 0.6796, 0], ["In", "2c", 0, 0.5, 0.5], ["In", "8j", 0.0641, 0.207, 0.5]], "relaxed_in": "r²SCAN", "starting_structure": "a measured one from the Crystallography Open Database"}, "values": {"resistivity_300K_microohm_cm": null}, "ground_state": {"method": "r²SCAN", "program": "dft", "energy_above_hull_meV_per_atom": 0, "magnetic_order": "antiferromagnetic"}, "notes_on_the_results": {"notes": ["No value is given. The ground state has moments, which a run in PBEsol didn't keep, and this calculation is of the crystal without them.", "The run's numbers follow all the same. They may be far off.", "The DFT code relaxed the crystal again in r²SCAN, where its volume is 0.4% smaller. Linear response gave its harmonic phonons and their coupling to the electrons, on a mesh that stands for a supercell 12 Å wide. The electrons' smearing of 0.4 eV, with which the phonons were calculated, can hide a weak charge-density wave. For the sums over the Fermi surface, the phonons and their coupling were interpolated onto a much denser mesh.", "By the Boltzmann equation, phonons give a perfect crystal 33.9 μΩ cm at 300 K, as the inverse of its mean conductivity. It is 71.9 in the plane of a and b, and 16.5 along c.", "Carriers, in r²SCAN: a plasma energy of 3.03 eV, 0.57 states per eV per atom at the Fermi level, and a root mean square speed of 0.36 × 10⁶ m/s. The plasma energy is a root mean square over directions. It is 2.03 in the plane of a and b, and 4.41 along c.", "Scattering: λ = 0.23, and λ_tr = 0.28 with each collision counted by how much it turns the current. Half of λ_tr comes from phonons under 17.7 meV. The lifetime, by Drude's formula, is 15.7 fs.", "In μΩ cm, the resistivity is 1207 λ_tr over the square of the plasma energy in eV, times 0.95 for how fully 300 K excites the phonons, and times 0.99 for the rest: the current favours the states that scatter least, and the bands change within kT of the Fermi level. With only the temperature and the phonons' excitation changed, as in Ziman's formula, it rises by 0.365% per K at 300 K, and falls to 5.07 μΩ cm at 77 K, where that formula errs high. Half of the resistivity at 77 K comes from phonons under 14.1 meV.", "The mean free path, weighted by the current, is 6.53 nm. A square wire 8 nm wide along c, the best of three directions at right angles, would have 23.7 μΩ cm, if its walls scatter every electron diffusely. Wires in other directions may differ: in our two tests on cubic metals, they gave up to 7% more in NiAl, and about twice as much in ReO₃.", "By Drude's formula, the resistivity is scaled from the plasma energy on the Fermi surface's mesh to the converged one. The mean free path isn't scaled, and its change with the mesh isn't given. With an eighth of the points on the mesh for the Fermi surface, the resistivity comes out within 1%, and the wire's differs by 1%. The full mesh's density of states is within 3% of the converged one. The phonons' own mesh wasn't refined. At q = (0.5, 0, 0), q = (0.5, 0, 0.5), q = (0.5, 0.5, 0) and q = (0.5, 0.5, 0.5) in the reciprocal axes of the cell that is given, where a distortion would double the primitive cell, the phonons are merely interpolated, so an instability there could be missed."]}, "run_times": {"this_property": ["r²SCAN single point, 2 runs (14 atoms): 9 s (32 k-points) and 23 s (288 k-points) on 4 vCPUs (AMD EPYC).", "r²SCAN relaxation (14 atoms, 126 k-points, 4 steps): 9 s on 16 vCPUs (AMD EPYC).", "r²SCAN DFPT electron–phonon coupling with its ground state, Boltzmann resistivity and Eliashberg equations (14 atoms, 108 k-points, 4-point q-mesh, 2,048-point fine k- and q-mesh): 95 min on 60 vCPUs (Intel Xeon).", "Together these used 95 vCPU-hours."]}}